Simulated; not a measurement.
{"formula": "K2UO4", "space_group": "I4/mmm", "property": "doping limits", "method": {"name": "r²SCAN supercells of the charged native defects, at one k-point, corrected for their size, and set against HSE06's band edges", "program": "VASP 6.6.1, with our DFT code for the band edges and the permittivity, and pydefect 0.10.1 for the correction", "known_error": "Where two crystals' limits differed by 0.75 eV or more, the one with the lower value had reached the higher measured carrier density in 26 of 26 p-type pairs, mostly against three oxides, and 36 of 47 n-type ones, and in wide gaps the limits can be too hopeful by 0.7 eV or more."}, "notes": ["The limits are from vacancies of K, U and O; interstitial K, U and O; the antisites O on K, O on U, K on O, U on O, U on K and K on U. Net charges are in brackets, with any spin. With its electrons paired, each is taken at its usual charges, or, if it has none, at growing charges of both signs, up to one that is too great for it, and beyond 4 only as far as its ions' full charges lead. Unpaired electrons are tried where one of those states has a level for them. A listed state needn't be the defect's stable one anywhere in the gap, and at a high charge may include carriers that the host traps beside it. The supercell has 49 atoms, and its images lie 9.5 Å apart. There, at one mean-value k-point, away from Γ, VASP relaxed 86 defect structures with PBEsol, and then, with r²SCAN, each defect's best at each charge that it held. A relaxation stops, often at its first step in the second functional, once it is predicted to gain under 4 meV more in the first or 8 meV in the second, and that gain is counted. One that runs out of steps may have up to 50 meV left. The size correction (after Kumagai and Oba) uses a static permittivity of 6.1 to 14.8 by axis.", "A limit is the Fermi level at which the first of these native defects costs nothing, and says nothing of whether a dopant dissolves or is shallow.", "The remaining notes are on the crystal's structure and ground state.", "Where empty 5f levels set the gap, that in r²SCAN can be far narrower than a hybrid functional's, and we haven't tested it against measurement.", "With spin–orbit coupling a gap in r²SCAN is usually too narrow, so it needn't be nearer the real one than the gap without."], "caution": "Some of these results are doubtful; see the notes after them.", "values": {"host_band_gap_eV": 3.92, "p_type_limit_above_valence_band_eV": 0.68, "n_type_limit_below_conduction_band_eV": -0.54, "growth_for_these_limits": "the best for each doping", "are_only_lower_bounds": true}, "structure": {"cell": {"a": 4.34, "c": 13.2}, "sites": [["K", "4e", 0, 0, 0.3491], ["U", "2a", 0, 0, 0], ["O", "4c", 0, 0.5, 0], ["O", "4e", 0, 0, 0.146]], "relaxed_in": "r²SCAN", "starting_structure": "a measured one from the Crystallography Open Database"}, "ground_state": {"method": "r²SCAN", "program": "our DFT code", "energy_above_hull_meV_per_atom": 0, "magnetic_order": "none"}, "notes_on_the_results": {"notes": ["Aligned by the mean electrostatic potential, HSE06's valence-band top lies 0.82 eV below r²SCAN's, and its conduction-band bottom 0.86 eV above r²SCAN's, whose gap is 2.24 eV with the supercell's settings. These values leave out spin–orbit coupling, which narrows the ground state's gap by 0.57 eV. HSE06 can make a gap this wide too narrow, and both limits too hopeful. In our tests the limits were up to 0.7 eV too hopeful in main-group oxides and nitrides, and the gaps fell shortest in salts, while those of titanates and a tantalate were about right. The chemical potentials are bounded by the crystal's competing phases, calculated in our DFT code with r²SCAN at 0 K, and by O₂ at 1000 K and 1 bar, with free energies from CODATA and the NIST-JANAF tables. Any lower form of its own formula is ignored.", "p-type limit: 0.68 eV, counted from the valence-band top into the gap. With the Fermi level there, the O vacancy (2+) and interstitial K (+) cost nothing. This is in the growth that favours p-type doping most, with chemical potentials, counted from the elements at 0 K, of −2.19 eV for K, −11.19 eV for U and −1.10 eV for O, in equilibrium with O₂ gas at 1000 K and 1 bar.", "In that growth, with the Fermi level at the valence-band top, the formation energies, in the order in which the donors would pin it, are −1.36 eV for the O vacancy (2+), −0.68 eV for interstitial K (+), −3.01 eV for U on K (5+), −2.10 eV for U on K (4+, spin 1/2), −1.15 eV for K on O (3+), −0.19 eV for interstitial U (5+, spin 1/2), −0.21 eV for interstitial U (6+), 0.09 eV for U on O (7+, spin 1/2), 0.48 eV for K on O (2+, spin 1/2), 1.48 eV for U on O (6+, spin 1), 2.44 eV for U on O (5+, spin 3/2), 0.55 eV for the O vacancy (+, spin 1/2), 2.64 eV for O on K (2+, spin 1/2), 6.89 eV for U on O (4+), 2.45 eV for O on K (+, spin 1), 3.71 eV for K on O (+) and 7.03 eV for O on U (+, spin 3/2). Where a defect costs more at a greater charge, by these energies it never takes that charge with the Fermi level in the gap. For a lower form of U on O (4+), a lower form of U on O (6+, spin 1) and U on O (8+) there is only a rough estimate from PBEsol, by which each would pin the Fermi level later. Around the O vacancy (2+), its nearest U (at first 1.93 Å away) moves about 0.05 Å outwards.", "n-type limit: −0.54 eV, counted from the conduction-band bottom into the gap, and so inside the band. Only with the Fermi level there would the K vacancy (−) cost nothing. In a gap this wide, the error in that edge leaves it open whether n-type doping is hindered. This is in the growth that favours n-type doping most, with chemical potentials, counted from the elements at 0 K, of −0.78 eV for K, −5.68 eV for U and −3.18 eV for O, in equilibrium with solid K₄UO₅ from the Materials Project and solid KUO₃ from the Materials Project.", "In that growth, with the Fermi level at the conduction-band bottom, the formation energies, in the order in which the acceptors would pin it, are 0.54 eV for the K vacancy (−), 1.91 eV for O on K (3−), 4.47 eV for K on U (5−), 1.88 eV for interstitial O (2−), 4.10 eV for K on U (4−, spin 1/2), 6.63 eV for the U vacancy (6−), 4.83 eV for K on U (3−, spin 1), 9.70 eV for O on U (6−), 3.62 eV for O on K (2−, spin 1/2), 8.74 eV for O on U (4−, spin 1), 3.36 eV for interstitial O (−, spin 1/2), 10.13 eV for O on U (3−, spin 1/2), 8.16 eV for K on U (2−, spin 1/2), 4.30 eV for O on K (−), 11.63 eV for O on U (2−), 13.59 eV for K on U (−) and 15.03 eV for O on U (−, spin 1/2). Where a defect costs more at a greater charge, by these energies it never takes that charge with the Fermi level in the gap. For the U vacancy (5−), a lower form of O on U (3−, spin 1/2) and O on U (5−) there is only a rough estimate from PBEsol, by which each would pin the Fermi level later. Around the K vacancy (−), its 9 nearest O (at first 2.68 to 3.07 Å away) move about 0.1 Å outwards.", "O on K (3+) and O on U (2+) are left out, since each doesn't hold that charge here, and takes electrons from the valence band or from distant atoms. U on O (2+), O on U (8−), O on U (7−), K on O (−) and U on O (2−) are left out, since each doesn't hold that charge here, and gives electrons to the conduction band or to distant atoms. U on O (−) is left out, since it gave no energy, so a limit may in truth lie deeper in the gap. Whether a defect holds a charge was tested only in PBEsol or r²SCAN, so a state that is left out might be held with the Fermi level between r²SCAN's band edge and HSE06's. Both limits lie beyond r²SCAN's own band edges, so such a state could pin the Fermi level sooner. One of the runs for each of U on O (4+) and U on O (8+) gave no usable energy, so a cheaper form may have been missed. A hole or an electron in a wide orbital that is made of a band's own states is taken to move with that band's edge from r²SCAN to HSE06. The formation energies above include that change, which is 0.82 eV for O on K (2+, spin 1/2), 0.82 eV for O on U (−, spin 1/2), 1.64 eV for K on U (−) and 0.82 eV for K on U (2−, spin 1/2).", "A self-trapped electron in the perfect crystal, which isn't counted here, costs nothing with the Fermi level 0.76 eV below the conduction-band bottom, so by this method it pins the Fermi level there first."]}, "run_times": {"this_property": ["Our DFT code, r²SCAN single point (7 atoms, 72 k-points): 5 s on 4 vCPUs (AMD EPYC).", "Our DFT code, HSE06 single point (7 atoms, 72 k-points): 16 s on 16 vCPUs (AMD EPYC).", "Our DFT code, r²SCAN single point with band energies (7 atoms, 147 k-points, bands at 4 k-points): 8 s on 4 vCPUs (AMD EPYC).", "Our DFT code, r²SCAN DFPT Γ-point phonons, permittivity and Born charges with their ground state (7 atoms, 147 k-points, 256-point k-mesh for the field's response in a reduced basis, 576-point k-mesh for the sum of the electric susceptibility): 1.9 min on 16 vCPUs (AMD EPYC).", "pydefect, finite-size charge corrections, 124 runs: 2 to 4 s each on 4 vCPUs, summing to 5.5 min.", "Its runs, timed or not, include those on the perfect crystal, and any on an element, but not those behind its hull of competing phases."]}}